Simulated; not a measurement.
{"formula": "Y2Ir3Cu", "space_group": "R-3m", "property": "optical response and colour of a metal", "method": {"name": "r²SCAN", "program": "dft", "known_error": "In our tests on 21 metals, its reflectance near 633 nm missed the measured one by 4 percentage points in the median, but by 19 to 28 in copper, TiN and AuAl₂, and in an earlier test by 38 in VN."}, "notes": ["The spectrum is that of independent particles, without local fields or spin–orbit coupling. The free electrons' damping isn't calculated, but taken as 0.1 eV. The transitions between bands are smeared by 0.1 eV, and their lifetimes, which would smooth peaks and dips, are left out.", "A reflectance is a flat surface's at normal incidence, and the colour is that of its mirror reflection in daylight. They and ε are means over polarisations. The film is free-standing and has that mean ε, and the sunlight is AM1.5G. The sphere is far smaller than the wavelength, and a value for a range is a mean over photon energy. The dip is the lowest clear local minimum from 390 to 750 nm, and its place is only rough.", "The lowest plasmon is taken as the first energy at which ε₁ rises through zero with an ε₂ under 2, or under 5 if that zero is sharp. The strongest peak of energy loss can lie far higher. Over 8 eV ε₁ often grazes zero, so the plasmon can be many eV wide, and another zero could have counted. Its energy hasn't been tested against measurement."], "values": {"unscreened_plasma_energy_of_free_electrons_eV": 4.0, "polarisation_of_plasmon_and_onset": "none, as they are those of the mean ε", "lowest_plasmon_eV": 13.74, "interband_onset_eV": null, "reflectance_percent": {"450 nm": 60, "550 nm": 54, "633 nm": 56, "650 nm": 57}, "permittivity_at_633_nm": {"ε1": -2.5, "ε2": 20}, "dip_in_reflectance": {"wavelength_nm": 570, "reflectance_percent": 53}, "interband_ε2": {"0.5 eV": 91, "0.75 eV": 63, "1 eV": 45, "1.25 eV": 33, "1.5 eV": 29, "2 eV": 19, "3 eV": 14, "5 eV": 7.2}, "plasmonic_quality_−ε1/ε2_at_633_nm": 0.12, "colour_CIELAB": {"L*": 79, "a*": 2, "b*": -4, "C*": 5}, "sunlight_absorbed_by_an_opaque_piece_percent": 38, "daylight_through_a_10_nm_film_percent": 21, "width_of_hyperbolic_range_eV": 0.0, "absorption_of_a_small_sphere_in_water_um2_per_um3": {"400 to 700 nm": 14, "700 to 1350 nm": 4.6}, "mean_interband_ε2_from_800_to_2500_nm": 49}, "structure": {"cell": {"a": 5.405, "c": 12.353}, "sites": [["Y", "6c", 0, 0, 0.3741], ["Ir", "9d", 0.5, 0, 0.5], ["Cu", "3a", 0, 0, 0]], "relaxed_in": "r²SCAN", "starting_structure": "a calculated one from the Alexandria database"}, "ground_state": {"method": "r²SCAN", "program": "dft", "energy_above_hull_meV_per_atom": 18, "magnetic_order": "none"}, "notes_on_the_results": {"notes": ["The mean ε₁ first rises through zero at 2.10 eV, but with an ε₂ of 20 that is too damped to count as a plasmon. The lowest zero that is sharp, or has little loss, is the plasmon at 13.74 eV.", "The mean ε₂ of the transitions between bands is already over 1 at 0.3 eV, the lowest energy that is looked at, so no onset is given. A clear window, in which it stays under 1 just above the plasmon, is looked for only where the plasmon lies under 5 eV.", "At 633 nm, by axis, ε is −4.6 + 20i across c and 1.7 + 20i along c. Depending on the polarisation, it reflects 58% across c and 52% along c, a contrast of 6 points.", "The absorption of a small sphere of it in water has no strong, clear peak between 0.5 and 5 eV, but rises to 70 μm² per μm³ by 5 eV. The sphere's plasmon needs ε₁ near −3.5 and a small ε₂.", "From 1.80 eV to 2.19 eV, ε₁ is negative for one polarisation and positive for another, and that is the widest of several such stretches. But to count as hyperbolic it has to be larger in size than ε₂ in both, and no such range is 0.05 eV wide. Within that stretch it comes nearest at 2.04 eV, where ε is −2.6 + 19i across c and 2.4 + 21i along c."]}, "run_times": {"this_property": ["r²SCAN single point with independent-particle optics (6 atoms, 676 k-points, 338-point k-mesh for the optics, 104 bands, k·p interpolation between the k-points): 53 s on 4 vCPUs (AMD EPYC)."]}}